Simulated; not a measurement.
{"material": "amorphous SiO₂/largely crystalline HfO₂ with an oxide layer of 75% La and 25% Sn", "family": "dipole layers between amorphous silica and largely crystalline hafnia", "design": {"dopant": "Sn", "codopant": "La", "share": 75}, "added_cations_1e14_per_cm2": {"La": 5.44, "Sn": 1.81}, "method": "Learned potentials made this structure. NEP89 quenched the two films, and PET-MAD relaxed them, and then, with every mass set to 25 u, melted the middle of the stack at 5000 K, held it at 3200 K for 4.5 ps, cooled it to 1400 K in 9 ps and then to 100 K, and relaxed it. r²SCAN at 500 eV (PAW, Γ point, dipole correction) then relaxed it for up to 12 steps, towards 0.12 eV/Å. Atoms tagged 0 stayed where the potentials put them, and those tagged 2 moved as one body. The undoped stacks' and crystalline oxides' values were calculated beforehand in the DFT code, with the same PAW files. A threshold shift is the vacuum step of a blank, which is the same stack with a layer of HfO₂, less this stack's.", "check_against_measurements": "This method missed its check: for six elements, differences between mean shifts were 0.32 V off, where 0.25 was allowed and predicting no change gives 0.44. That supports a large change's direction, and not its size. The other quantities are unchecked. No measured shift was compared for Sn.", "limits": "There is no silicon channel, gate metal or fixed charge, and the layer was put at the interface by hand. The potentials have no explicit long-range electrostatics. PET-MAD's energies favour large dipoles more than r²SCAN's do, so it probably exaggerates differences between layers. The slab's free faces can set its gap. The melt's height is fixed by an assumed volume for each oxide, which the added thickness mostly repeats.", "note": "This is one small glass. Its step scatters from glass to glass by 0.6 to 1.2 V, depending on the layer, so only the mean of many is a prediction. A state's shares are as the DFT code divides it among the atoms, and another division would give other shares.", "zero_of_the_shifts": "The blank only adds HfO₂ to HfO₂, which should shift nothing, yet its vacuum step lies 0.26 ± 0.05 V from that of the stack with no layer, for an unknown cause. So the zero of these shifts is unsure by about that much, and those from the blank were mostly more negative than the measured ones.", "threshold_shift_of_all_cells_V": {"mean": -0.511, "standard_error": 0.065, "cells": 123, "mean_from_the_stack_with_no_layer": -0.237}, "r2SCAN": {"vacuum_step_hafnia_less_silica_eV": -1.699, "slab_gap_eV": 3.539, "highest_filled_state_shares": {"O": 0.92, "Si": 0.02, "Hf": 0.01, "La": 0.05, "Sn": 0.0}, "lowest_empty_state_shares": {"O": 0.43, "Si": 0.0, "Hf": 0.54, "La": 0.02, "Sn": 0.01}, "threshold_shift_V": -0.162, "largest_force_left_eV_per_angstrom": 0.625, "dopants": {"La": {"effective_coordination_number": 4.87, "oxygen_bond_angstrom": 2.393, "share_of_its_oxygens_on_Si": 0.5, "share_of_its_oxygens_on_Hf": 0.46}, "Sn": {"effective_coordination_number": 5.37, "oxygen_bond_angstrom": 2.047, "share_of_its_oxygens_on_Si": 0.09, "share_of_its_oxygens_on_Hf": 0.82}}, "Si_O_Si_bridges": 43, "oxygens_on_one_Si": 10, "O_O_bonds": 0}, "structure_from_the_learned_potentials": {"cell_angstrom": [10.5, 10.5, 29.0], "elements": "O O O O Si O Si O O O O O Si O O Si Si Si O Si Si O O O Si O Si O O Si O O O Si O O O O O Si Si O O Si O O O O O Si Si O O O O O O Si Si O Si O O O Si Si O O Si O O Si O Hf Hf O O O O O O O O O O O O Hf O O Hf Hf O O O Hf Hf O O Hf O Hf Hf O Hf Hf Hf Hf O O Hf O Hf O O O O O O O O O O Hf O O O O Hf Hf Hf Hf O O O O Hf O Hf O O Hf O O La O O O O La O O O O La O O O La La O Sn O La Sn", "tags": "010011110010000101000110111100010010000011101100100010111111000110101101212112222211122112221222111211121121112222121111211121222112122222212111111111111111111111111", "positions_angstrom": [[7.958, 3.794, 7.392], [5.989, 8.388, 9.831], [5.118, 6.359, 5.092], [9.864, 5.05, 5.842], [2.83, 9.744, 9.331], [0.789, 2.894, 9.49], [3.84, 4.965, 10.172], [7.795, 7.642, 14.833], [9.252, 0.925, 7.544], [0.346, 1.408, 5.411], [6.524, 3.214, 9.442], [6.62, 9.999, 7.406], [1.799, 3.466, 8.355], [5.679, 4.941, 7.181], [5.818, 0.955, 5.233], [10.326, 6.394, 11.838], [1.825, 1.175, 6.088], [6.325, 6.697, 10.119], [1.164, 7.209, 6.299], [4.845, 2.131, 5.784], [5.746, 4.946, 5.548], [7.718, 0.74, 9.636], [5.557, 6.174, 14.518], [1.703, 10.051, 6.094], [0.785, 1.471, 10.281], [5.115, 5.792, 9.544], [9.664, 3.218, 12.166], [8.274, 2.895, 11.302], [5.318, 7.782, 7.422], [0.31, 5.913, 6.873], [3.46, 8.271, 5.747], [4.284, 4.236, 11.53], [8.858, 8.914, 8.573], [5.643, 9.071, 8.355], [2.828, 8.816, 10.65], [2.117, 8.838, 8.173], [7.311, 4.863, 5.084], [4.976, 3.59, 5.032], [1.847, 2.175, 7.376], [2.095, 8.552, 6.574], [9.041, 7.347, 9.072], [9.715, 9.333, 14.089], [6.614, 6.334, 11.632], [9.296, 1.217, 5.914], [7.215, 9.408, 18.383], [3.198, 3.929, 9.058], [4.357, 10.012, 8.673], [9.771, 6.56, 7.899], [7.615, 6.594, 9.149], [6.4, 3.652, 7.865], [5.002, 7.804, 5.822], [8.697, 2.614, 5.338], [9.854, 7.127, 10.456], [8.28, 0.032, 5.365], [10.243, 0.313, 9.838], [9.355, 6.884, 13.053], [2.751, 6.146, 10.438], [8.973, 0.045, 8.874], [6.173, 7.582, 14.952], [1.274, 7.071, 12.229], [6.719, 10.214, 5.769], [3.318, 1.574, 5.51], [5.481, 2.404, 7.294], [7.607, 8.954, 12.483], [8.646, 8.306, 13.502], [8.514, 4.124, 5.896], [2.212, 0.671, 9.905], [6.064, 8.851, 5.144], [7.107, 2.029, 10.466], [9.24, 3.194, 13.731], [1.253, 4.799, 7.606], [2.736, 7.382, 11.509], [6.259, 2.432, 22.144], [8.643, 9.391, 19.89], [7.724, 2.43, 23.537], [2.34, 4.218, 20.072], [1.816, 2.463, 18.338], [1.006, 5.933, 22.147], [1.007, 9.437, 22.144], [1.009, 2.436, 22.154], [8.982, 9.446, 21.946], [3.77, 7.686, 23.903], [7.573, 0.662, 20.207], [10.218, 4.753, 11.782], [2.122, 5.841, 18.08], [6.576, 4.178, 23.966], [3.734, 9.447, 21.948], [0.836, 0.616, 18.479], [2.003, 9.481, 18.108], [3.769, 4.184, 23.914], [5.146, 7.681, 22.438], [7.729, 5.929, 23.536], [7.441, 6.168, 18.192], [1.332, 7.685, 23.956], [8.985, 2.433, 21.955], [5.14, 0.683, 22.436], [6.288, 4.227, 18.324], [4.855, 7.69, 20.219], [7.564, 4.234, 19.921], [10.39, 0.686, 22.439], [4.874, 0.746, 20.22], [4.486, 9.611, 16.113], [3.384, 9.439, 19.804], [6.582, 7.68, 23.962], [3.496, 5.866, 19.8], [6.168, 0.673, 18.623], [7.729, 9.434, 23.533], [3.442, 2.491, 19.781], [10.11, 0.948, 20.102], [2.378, 0.676, 20.018], [2.479, 5.933, 23.533], [6.256, 9.432, 22.148], [2.477, 2.434, 23.541], [9.016, 4.184, 23.91], [4.852, 5.86, 18.218], [1.325, 0.683, 23.965], [10.073, 3.868, 16.963], [5.713, 7.764, 16.542], [4.675, 9.484, 18.221], [10.056, 6.013, 18.456], [9.016, 0.682, 23.911], [3.027, 8.366, 15.703], [4.866, 4.16, 20.248], [8.683, 6.006, 19.909], [6.573, 0.683, 23.962], [5.54, 9.003, 14.426], [3.767, 0.686, 23.91], [1.328, 4.187, 23.968], [10.394, 7.686, 22.434], [8.617, 2.421, 19.944], [0.785, 7.726, 18.501], [10.393, 4.182, 22.442], [3.724, 3.926, 15.71], [8.983, 5.935, 21.95], [9.021, 7.687, 23.903], [3.736, 5.93, 21.95], [2.478, 9.437, 23.531], [3.734, 2.438, 21.956], [5.141, 4.179, 22.441], [10.105, 4.006, 20.155], [6.258, 5.928, 22.151], [0.848, 4.254, 18.497], [2.35, 7.659, 19.911], [0.288, 2.032, 11.762], [8.451, 2.317, 15.763], [4.835, 2.561, 18.122], [0.325, 7.555, 16.504], [5.95, 0.692, 16.552], [7.178, 4.205, 16.555], [0.95, 9.572, 15.441], [7.552, 7.674, 20.194], [6.178, 2.61, 14.516], [10.027, 9.37, 18.486], [6.035, 1.399, 11.472], [6.029, 4.381, 12.858], [7.51, 2.25, 18.245], [3.943, 7.622, 12.507], [10.104, 7.661, 20.337], [9.044, 5.884, 16.299], [3.563, 6.079, 15.997], [3.452, 0.716, 15.534], [6.116, 7.683, 18.599], [10.495, 0.868, 16.692], [5.528, 9.556, 12.048], [4.745, 2.26, 15.836]]}, "structure_after_r2SCAN": {"cell_angstrom": [10.5, 10.5, 29.0], "elements": "O O O O Si O Si O O O O O Si O O Si Si Si O Si Si O O O Si O Si O O Si O O O Si O O O O O Si Si O O Si O O O O O Si Si O O O O O O Si Si O Si O O O Si Si O O Si O O Si O Hf Hf O O O O O O O O O O O O Hf O O Hf Hf O O O Hf Hf O O Hf O Hf Hf O Hf Hf Hf Hf O O Hf O Hf O O O O O O O O O O Hf O O O O Hf Hf Hf Hf O O O O Hf O Hf O O Hf O O La O O O O La O O O O La O O O La La O Sn O La Sn", "tags": "010011110010000101000110111100010010000011101100100010111111000110101101212112222211122112221222111211121121112222121111211121222112122222212111111111111111111111111", "positions_angstrom": [[7.958, 3.794, 7.392], [6.035, 8.42, 9.794], [5.118, 6.359, 5.092], [9.864, 5.05, 5.842], [2.864, 9.65, 9.376], [0.824, 2.864, 9.493], [3.792, 4.964, 10.081], [8.049, 8.454, 14.725], [9.252, 0.925, 7.544], [0.346, 1.408, 5.411], [6.545, 3.298, 9.438], [6.62, 9.999, 7.406], [1.799, 3.466, 8.355], [5.679, 4.941, 7.181], [5.818, 0.955, 5.233], [10.244, 6.462, 11.792], [1.825, 1.175, 6.088], [6.325, 6.73, 10.016], [1.164, 7.209, 6.299], [4.845, 2.131, 5.784], [5.746, 4.946, 5.548], [7.679, 0.754, 9.617], [5.885, 6.909, 14.395], [1.703, 10.051, 6.094], [0.824, 1.442, 10.293], [5.051, 5.875, 9.521], [9.829, 3.298, 12.037], [8.586, 2.926, 11.031], [5.318, 7.782, 7.422], [0.31, 5.913, 6.873], [3.46, 8.271, 5.747], [4.167, 4.235, 11.43], [8.858, 8.914, 8.573], [5.643, 9.071, 8.355], [3.018, 8.712, 10.721], [2.117, 8.838, 8.173], [7.311, 4.863, 5.084], [4.976, 3.59, 5.032], [1.847, 2.175, 7.376], [2.095, 8.552, 6.574], [8.979, 7.345, 9.017], [10.064, 9.621, 13.338], [6.712, 6.444, 11.506], [9.296, 1.217, 5.914], [7.278, 10.045, 18.009], [3.234, 3.921, 8.946], [4.357, 10.012, 8.673], [9.771, 6.56, 7.899], [7.551, 6.597, 8.976], [6.4, 3.652, 7.865], [5.002, 7.804, 5.822], [8.697, 2.614, 5.338], [9.672, 7.175, 10.46], [8.28, 0.032, 5.365], [10.214, 0.348, 9.859], [9.34, 6.97, 13.092], [2.641, 6.122, 10.305], [8.964, 0.047, 8.874], [6.414, 8.348, 14.76], [1.174, 7.178, 12.107], [6.719, 10.214, 5.769], [3.318, 1.574, 5.51], [5.481, 2.404, 7.294], [7.745, 9.036, 12.152], [8.847, 8.598, 13.214], [8.514, 4.124, 5.896], [2.212, 0.55, 9.972], [6.064, 8.851, 5.144], [7.28, 2.187, 10.404], [9.379, 3.365, 13.564], [1.253, 4.799, 7.606], [2.673, 7.234, 11.488], [6.352, 3.113, 21.653], [8.775, 10.041, 19.408], [7.816, 3.11, 23.046], [2.432, 4.87, 19.624], [1.952, 3.108, 17.837], [1.098, 6.613, 21.656], [1.099, 10.117, 21.653], [1.101, 3.116, 21.663], [9.074, 10.126, 21.455], [3.863, 8.367, 23.412], [7.711, 1.335, 19.757], [10.326, 4.846, 11.67], [2.268, 6.423, 17.55], [6.669, 4.858, 23.475], [3.826, 10.127, 21.456], [0.941, 1.269, 17.94], [2.099, 10.138, 17.566], [3.861, 4.865, 23.422], [5.239, 8.361, 21.946], [7.821, 6.61, 23.044], [7.599, 6.804, 17.695], [1.424, 8.366, 23.465], [9.077, 3.114, 21.464], [5.233, 1.363, 21.945], [6.384, 4.898, 17.866], [4.938, 8.392, 19.74], [7.681, 4.915, 19.45], [10.483, 1.366, 21.948], [4.959, 1.494, 19.794], [4.559, 10.334, 15.755], [3.425, 10.093, 19.337], [6.674, 8.361, 23.471], [3.596, 6.515, 19.272], [6.258, 1.299, 18.248], [7.821, 10.114, 23.042], [3.52, 3.138, 19.311], [10.22, 1.62, 19.566], [2.445, 1.324, 19.538], [2.571, 6.613, 23.042], [6.348, 10.112, 21.656], [2.57, 3.114, 23.05], [9.109, 4.865, 23.419], [5.016, 6.548, 17.782], [1.417, 1.363, 23.474], [10.02, 4.292, 16.804], [5.828, 8.622, 16.264], [4.693, 10.316, 17.814], [10.2, 6.644, 17.932], [9.108, 1.362, 23.42], [3.172, 9.118, 15.082], [4.966, 4.813, 19.752], [8.845, 6.641, 19.413], [6.666, 1.363, 23.471], [5.69, 9.65, 14.067], [3.859, 1.366, 23.418], [1.42, 4.867, 23.477], [10.486, 8.366, 21.943], [8.748, 3.107, 19.442], [0.899, 8.361, 17.942], [10.485, 4.862, 21.951], [4.017, 4.636, 14.942], [9.076, 6.616, 21.459], [9.113, 8.367, 23.412], [3.828, 6.611, 21.459], [2.57, 10.118, 23.04], [3.826, 3.118, 21.464], [5.233, 4.859, 21.95], [10.216, 4.732, 19.746], [6.35, 6.609, 21.66], [0.969, 4.893, 18.076], [2.444, 8.289, 19.365], [0.467, 2.072, 11.783], [8.347, 2.669, 15.451], [4.858, 3.289, 17.607], [0.576, 8.126, 15.963], [6.09, 1.321, 16.174], [7.266, 4.806, 16.081], [1.048, 10.186, 14.916], [7.673, 8.291, 19.745], [6.292, 3.04, 14.199], [10.124, 9.997, 17.97], [6.247, 1.678, 11.517], [5.68, 4.906, 12.912], [7.495, 2.931, 17.86], [3.695, 7.019, 12.702], [10.212, 8.324, 19.839], [9.118, 6.283, 15.804], [3.492, 6.821, 15.174], [3.495, 1.437, 15.244], [6.263, 8.272, 18.208], [10.549, 1.435, 16.181], [5.827, 10.046, 11.735], [4.807, 2.929, 15.501]]}, "run_times": ["melt and quench of 2 cells with the learned potential PET-MAD, 64 runs (165 atoms): 2,073 to 5,273 s each on 4 vCPUs (AMD EPYC, Intel Xeon).", "r²SCAN relaxation, 128 runs (165 atoms): 131 to 2,076 s each on 16 vCPUs (AMD EPYC, Intel Xeon).", "HSE06 single point, 4 runs (165 atoms): 405 to 463 s each on 16 vCPUs (AMD EPYC)."]}